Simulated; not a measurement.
{"material": "amorphous SiO₂/largely crystalline HfO₂ with an oxide layer of 50% Ce and 50% Zr", "family": "dipole layers between amorphous silica and largely crystalline hafnia", "design": {"dopant": "Ce", "codopant": "Zr", "share": 50}, "added_cations_1e14_per_cm2": {"Ce": 3.63, "Zr": 3.63}, "method": "Learned potentials made this structure. NEP89 quenched the two films, and PET-MAD relaxed them, and then, with every mass set to 25 u, melted the middle of the stack at 5000 K, held it at 3200 K for 4.5 ps, cooled it to 1400 K in 9 ps and then to 100 K, and relaxed it. r²SCAN at 500 eV (PAW, Γ point, dipole correction) then relaxed it for up to 12 steps, towards 0.12 eV/Å. Atoms tagged 0 stayed where the potentials put them, and those tagged 2 moved as one body. The undoped stacks' and crystalline oxides' values were calculated beforehand in the DFT code, with the same PAW files. A threshold shift is the vacuum step of a blank, which is the same stack with a layer of HfO₂, less this stack's.", "check_against_measurements": "This method missed its check: for six elements, differences between mean shifts were 0.32 V off, where 0.25 was allowed and predicting no change gives 0.44. That supports a large change's direction, and not its size. The other quantities are unchecked. No measured shift was compared for Ce. No measured shift was compared for Zr.", "limits": "There is no silicon channel, gate metal or fixed charge, and the layer was put at the interface by hand. The potentials have no explicit long-range electrostatics. PET-MAD's energies favour large dipoles more than r²SCAN's do, so it probably exaggerates differences between layers. The slab's free faces can set its gap. The melt's height is fixed by an assumed volume for each oxide, which the added thickness mostly repeats.", "note": "This is one small glass. Its step scatters from glass to glass by 0.6 to 1.2 V, depending on the layer, so only the mean of many is a prediction. A state's shares are as the DFT code divides it among the atoms, and another division would give other shares.", "zero_of_the_shifts": "The blank only adds HfO₂ to HfO₂, which should shift nothing, yet its vacuum step lies 0.26 ± 0.05 V from that of the stack with no layer, for an unknown cause. So the zero of these shifts is unsure by about that much, and those from the blank were mostly more negative than the measured ones.", "threshold_shift_of_all_cells_V": {"mean": -0.404, "standard_error": 0.06, "cells": 124, "mean_from_the_stack_with_no_layer": -0.144}, "r2SCAN": {"vacuum_step_hafnia_less_silica_eV": -0.381, "slab_gap_eV": 1.298, "highest_filled_state_shares": {"Si": 0.02, "O": 0.95, "Hf": 0.01, "Zr": 0.02, "Ce": 0.01}, "lowest_empty_state_shares": {"Si": 0.0, "O": 0.04, "Hf": 0.0, "Zr": 0.0, "Ce": 0.95}, "threshold_shift_V": -1.594, "largest_force_left_eV_per_angstrom": 0.26, "dopants": {"Ce": {"effective_coordination_number": 5.92, "oxygen_bond_angstrom": 2.27, "share_of_its_oxygens_on_Si": 0.48, "share_of_its_oxygens_on_Hf": 0.6}, "Zr": {"effective_coordination_number": 5.38, "oxygen_bond_angstrom": 2.09, "share_of_its_oxygens_on_Si": 0.4, "share_of_its_oxygens_on_Hf": 0.65}}, "Si_O_Si_bridges": 38, "oxygens_on_one_Si": 19, "O_O_bonds": 0}, "structure_from_the_learned_potentials": {"cell_angstrom": [10.5, 10.5, 29.0], "elements": "Si Si O O O Si O Si Si O O Si O O Si O O O O O O Si O O Si Si Si Si O O O Si O O O O Si O Si O O O O O Si O O O Si O O Si O Si O O Si O O O Si O Si O O O O O Si O Si O O O O Hf O Hf O Hf O O Hf O Hf Hf O O Hf O O O Hf O Hf O Hf O O O Hf O Hf O Hf Hf O Hf O O O O O O O O O O O O Hf O O O O Hf Hf O O Hf O O O Hf Hf Hf O Hf O O Hf O O O O O Zr Ce O O O O O Ce O O O O Ce O Zr Zr O O O O Zr Ce", "tags": "011011000100011110110110101111011001110111111100100100111010000011000100212111112222122221121212211111221112212111212121221212121222212221112211111111111111111111111111", "positions_angstrom": [[5.265, 9.789, 6.085], [7.961, 5.37, 8.888], [0.606, 6.342, 13.262], [4.364, 3.748, 6.49], [8.744, 5.32, 10.256], [1.358, 3.861, 14.967], [2.082, 4.79, 7.14], [4.171, 7.804, 8.098], [0.012, 1.104, 6.812], [3.878, 9.634, 11.587], [4.382, 6.175, 7.817], [0.307, 8.926, 5.82], [2.952, 1.602, 7.295], [8.948, 9.905, 16.441], [9.469, 8.608, 11.18], [1.466, 2.88, 16.238], [6.524, 1.854, 12.295], [5.263, 8.869, 7.462], [10.092, 3.249, 11.17], [8.6, 1.935, 14.024], [6.665, 4.502, 8.61], [4.075, 8.058, 11.35], [1.788, 2.944, 9.018], [0.81, 10.486, 5.923], [1.511, 10.158, 13.952], [8.231, 9.89, 6.057], [1.235, 6.827, 11.83], [5.717, 7.861, 13.91], [4.82, 3.724, 13.276], [1.559, 0.048, 12.353], [0.596, 0.721, 8.31], [6.015, 3.392, 12.246], [7.266, 7.399, 17.866], [3.448, 6.298, 5.449], [4.139, 8.991, 5.159], [8.631, 7.574, 12.125], [2.903, 0.411, 11.528], [7.659, 2.362, 9.831], [2.056, 1.378, 8.628], [2.825, 7.116, 11.815], [9.167, 8.2, 9.63], [0.704, 8.789, 14.269], [7.353, 4.309, 12.447], [3.834, 1.98, 14.977], [10.262, 4.544, 10.285], [3.557, 1.705, 12.236], [1.498, 8.148, 5.029], [10.365, 4.466, 8.616], [8.948, 3.112, 15.045], [6.758, 9.815, 5.398], [2.825, 8.132, 7.24], [6.294, 3.094, 9.482], [8.307, 6.558, 7.909], [2.994, 7.885, 5.632], [4.243, 7.893, 9.715], [2.68, 0.655, 9.916], [3.61, 2.664, 13.558], [8.932, 0.849, 6.448], [0.538, 8.196, 11.335], [9.318, 9.075, 5.131], [3.603, 5.219, 6.71], [0.397, 2.699, 6.701], [4.455, 2.186, 7.096], [5.073, 0.924, 6.259], [5.459, 3.67, 10.731], [0.854, 5.616, 10.786], [5.297, 2.321, 8.495], [10.45, 8.149, 7.238], [1.056, 3.74, 7.81], [5.339, 7.664, 12.305], [9.045, 8.014, 8.068], [8.076, 9.159, 7.49], [1.993, 5.719, 23.911], [2.121, 7.696, 16.536], [8.989, 5.719, 23.908], [8.927, 8.678, 18.555], [0.079, 9.944, 18.382], [3.83, 5.957, 19.769], [0.127, 4.685, 18.343], [9.054, 3.299, 18.672], [8.982, 2.91, 23.967], [1.988, 0.469, 23.917], [0.24, 1.761, 23.545], [0.244, 0.507, 21.962], [0.664, 7.096, 15.214], [8.996, 9.598, 22.448], [8.994, 0.47, 23.919], [0.239, 3.233, 22.159], [3.741, 7.009, 23.544], [9.266, 6.63, 15.51], [4.183, 7.17, 18.04], [5.49, 8.159, 23.971], [7.37, 5.942, 16.314], [5.486, 0.468, 23.904], [1.824, 8.741, 18.301], [7.249, 0.502, 21.961], [1.992, 4.346, 22.44], [6.87, 6.76, 14.38], [2.032, 4.707, 20.28], [5.915, 1.398, 16.339], [7.237, 5.938, 19.819], [5.526, 9.874, 20.326], [8.986, 4.344, 22.442], [7.227, 5.755, 21.961], [0.269, 6.104, 19.765], [3.728, 0.734, 19.848], [7.882, 4.325, 15.18], [5.484, 4.349, 22.444], [1.993, 2.911, 23.968], [3.729, 9.712, 18.507], [1.991, 8.161, 23.969], [4.437, 7.352, 14.792], [1.882, 9.837, 20.28], [7.183, 9.962, 18.338], [7.245, 8.479, 22.159], [8.921, 4.599, 20.312], [5.486, 5.717, 23.922], [0.158, 1.98, 18.338], [3.729, 0.5, 21.956], [2.036, 1.869, 20.061], [5.492, 9.59, 22.44], [5.484, 2.909, 23.968], [10.279, 3.973, 14.523], [3.742, 8.476, 22.151], [0.063, 7.487, 18.159], [3.736, 1.76, 23.537], [7.203, 0.828, 19.898], [3.738, 3.223, 22.143], [5.522, 4.642, 20.123], [7.24, 7.008, 23.545], [0.244, 8.479, 22.149], [0.245, 5.756, 21.956], [7.234, 3.229, 22.149], [0.26, 0.728, 19.959], [0.244, 7.013, 23.539], [1.993, 9.597, 22.442], [3.745, 5.752, 21.96], [5.507, 8.67, 18.604], [9.01, 1.894, 20.203], [5.505, 5.217, 16.378], [7.236, 1.763, 23.54], [8.996, 8.159, 23.971], [5.418, 1.862, 19.875], [8.897, 7.152, 19.978], [6.384, 9.306, 14.259], [3.014, 10.022, 14.539], [3.736, 6.281, 16.29], [8.574, 1.692, 11.805], [9.194, 2.485, 16.508], [9.113, 10.145, 11.44], [7.603, 4.783, 18.063], [5.309, 9.361, 16.609], [8.942, 9.833, 20.291], [1.954, 3.342, 18.373], [3.607, 4.729, 18.067], [2.213, 3.495, 13.653], [7.375, 2.207, 18.374], [1.916, 10.495, 16.954], [8.604, 5.831, 13.266], [1.911, 5.348, 15.498], [0.037, 0.764, 16.529], [6.969, 10.286, 15.96], [0.63, 0.822, 14.652], [2.085, 7.159, 19.68], [5.608, 7.178, 20.048], [3.719, 1.863, 17.942], [3.803, 0.371, 16.187], [5.557, 3.166, 17.86]]}, "structure_after_r2SCAN": {"cell_angstrom": [10.5, 10.5, 29.0], "elements": "Si Si O O O Si O Si Si O O Si O O Si O O O O O O Si O O Si Si Si Si O O O Si O O O O Si O Si O O O O O Si O O O Si O O Si O Si O O Si O O O Si O Si O O O O O Si O Si O O O O Hf O Hf O Hf O O Hf O Hf Hf O O Hf O O O Hf O Hf O Hf O O O Hf O Hf O Hf Hf O Hf O O O O O O O O O O O O Hf O O O O Hf Hf O O Hf O O O Hf Hf Hf O Hf O O Hf O O O O O Zr Ce O O O O O Ce O O O O Ce O Zr Zr O O O O Zr Ce", "tags": "011011000100011110110110101111011001110111111100100100111010000011000100212111112222122221121212211111221112212111212121221212121222212221112211111111111111111111111111", "positions_angstrom": [[5.265, 9.789, 6.085], [7.958, 5.367, 8.88], [0.509, 6.416, 13.263], [4.364, 3.748, 6.49], [8.73, 5.326, 10.254], [1.181, 3.964, 14.779], [2.082, 4.79, 7.14], [4.171, 7.804, 8.098], [0.012, 1.104, 6.812], [3.859, 9.661, 11.599], [4.382, 6.175, 7.817], [0.307, 8.926, 5.82], [2.952, 1.602, 7.295], [8.848, 10.092, 16.218], [9.44, 8.64, 11.166], [1.276, 2.943, 16.017], [6.437, 1.832, 12.239], [5.263, 8.869, 7.462], [10.077, 3.276, 11.173], [8.274, 1.798, 14.182], [6.665, 4.502, 8.61], [4.018, 8.088, 11.322], [1.786, 2.943, 9.016], [0.81, 10.486, 5.923], [1.418, 10.212, 13.856], [8.231, 9.89, 6.057], [1.183, 6.868, 11.852], [5.729, 7.933, 13.742], [4.757, 3.788, 13.186], [1.492, 0.031, 12.241], [0.596, 0.721, 8.31], [5.982, 3.391, 12.219], [7.184, 7.548, 17.637], [3.448, 6.298, 5.449], [4.139, 8.991, 5.159], [8.573, 7.611, 12.072], [2.868, 0.424, 11.498], [7.659, 2.37, 9.816], [2.056, 1.378, 8.628], [2.778, 7.154, 11.824], [9.152, 8.235, 9.617], [0.616, 8.865, 14.289], [7.394, 4.188, 12.41], [3.674, 2.144, 14.881], [10.254, 4.563, 10.282], [3.446, 1.771, 12.17], [1.498, 8.148, 5.029], [10.365, 4.466, 8.616], [8.748, 3.15, 14.943], [6.758, 9.815, 5.398], [2.825, 8.132, 7.24], [6.292, 3.1, 9.47], [8.307, 6.558, 7.909], [2.994, 7.885, 5.632], [4.17, 7.925, 9.695], [2.703, 0.637, 9.88], [3.49, 2.788, 13.445], [8.932, 0.849, 6.448], [0.504, 8.231, 11.318], [9.318, 9.075, 5.131], [3.603, 5.219, 6.71], [0.397, 2.699, 6.701], [4.455, 2.186, 7.096], [5.073, 0.924, 6.259], [5.455, 3.698, 10.701], [0.815, 5.653, 10.796], [5.297, 2.321, 8.495], [10.45, 8.149, 7.238], [1.056, 3.74, 7.81], [5.341, 7.667, 12.16], [9.045, 8.014, 8.068], [8.076, 9.159, 7.49], [1.928, 5.901, 23.68], [2.206, 7.831, 16.369], [8.924, 5.901, 23.676], [8.847, 8.874, 18.269], [-0.0, 10.108, 18.157], [3.798, 6.128, 19.534], [0.052, 4.854, 18.114], [8.979, 3.455, 18.496], [8.917, 3.092, 23.736], [1.923, 0.651, 23.686], [0.175, 1.943, 23.314], [0.179, 0.689, 21.73], [0.539, 7.225, 15.347], [8.931, 9.78, 22.216], [8.929, 0.652, 23.687], [0.174, 3.415, 21.927], [3.676, 7.191, 23.312], [9.142, 6.576, 15.346], [4.244, 7.27, 17.799], [5.426, 8.341, 23.739], [7.267, 6.056, 16.156], [5.422, 0.65, 23.672], [1.754, 8.95, 18.05], [7.184, 0.684, 21.73], [1.927, 4.528, 22.208], [6.849, 6.818, 14.204], [1.957, 4.89, 20.048], [5.851, 1.62, 16.113], [7.176, 6.136, 19.605], [5.428, 10.049, 20.079], [8.922, 4.526, 22.21], [7.162, 5.937, 21.73], [0.221, 6.236, 19.531], [3.667, 0.882, 19.61], [7.722, 4.38, 15.049], [5.419, 4.531, 22.212], [1.928, 3.093, 23.736], [3.677, 9.862, 18.196], [1.926, 8.343, 23.738], [4.454, 7.472, 14.645], [1.842, 9.992, 20.019], [7.153, 10.108, 18.172], [7.181, 8.661, 21.927], [8.87, 4.795, 20.1], [5.421, 5.899, 23.69], [0.102, 2.152, 18.175], [3.664, 0.682, 21.724], [1.984, 2.032, 19.855], [5.427, 9.772, 22.209], [5.419, 3.091, 23.736], [10.089, 3.925, 14.262], [3.677, 8.658, 21.919], [-0.03, 7.679, 17.572], [3.671, 1.942, 23.306], [7.132, 0.992, 19.682], [3.673, 3.405, 21.911], [5.458, 4.842, 19.889], [7.175, 7.19, 23.314], [0.179, 8.661, 21.917], [0.181, 5.938, 21.725], [7.169, 3.411, 21.917], [0.19, 0.887, 19.746], [0.179, 7.195, 23.308], [1.928, 9.779, 22.21], [3.68, 5.934, 21.728], [5.476, 8.848, 18.334], [8.945, 2.066, 20.02], [5.424, 5.262, 16.176], [7.172, 1.945, 23.308], [8.931, 8.341, 23.739], [5.336, 2.035, 19.643], [8.92, 7.324, 19.64], [6.417, 9.391, 13.989], [2.94, 10.139, 14.404], [3.681, 6.365, 16.094], [8.522, 1.72, 11.789], [9.13, 2.671, 16.42], [9.091, 10.181, 11.427], [7.522, 4.936, 17.888], [5.363, 9.609, 16.341], [8.905, 9.996, 20.065], [1.891, 3.484, 18.156], [3.527, 4.882, 17.857], [2.11, 3.664, 13.49], [7.311, 2.362, 18.186], [1.827, 10.67, 16.732], [8.619, 5.85, 13.192], [1.716, 5.425, 15.415], [-0.017, 0.959, 16.334], [6.994, 10.583, 15.528], [0.497, 0.92, 14.426], [1.973, 7.32, 19.343], [5.568, 7.383, 19.845], [3.632, 2.001, 17.735], [3.771, 0.491, 16.028], [5.488, 3.291, 17.603]]}, "run_times": ["melt and quench of 2 cells with the learned potential PET-MAD, 64 runs (168 atoms): 3,961 to 6,236 s each on 4 vCPUs (AMD EPYC, Intel Xeon).", "r²SCAN relaxation, 126 runs (168 atoms): 419 to 7,261 s each on 16 vCPUs (AMD EPYC, Intel Xeon).", "HSE06 single point, 4 runs (168 atoms): 572 to 2,660 s each on 16 vCPUs (AMD EPYC, Intel Xeon).", "r²SCAN relaxation, with no result as it passed its time limit: 21,604 s on 16 vCPUs (AMD EPYC)."]}